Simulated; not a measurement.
{"formula": "PdAu3Zn6", "space_group": "P2_1/m", "property": "Mössbauer parameters", "of": {"nucleus": "197Au"}, "method": {"name": "r²SCAN", "program": "dft", "known_error": "Those of linear gold(I) were 11 to 38% too small, and those of square-planar gold(III) up to 1.9 mm/s off, most of all where the measured one is near zero."}, "notes": ["Spin–orbit coupling is left out, which can move the gradients at and beside Au. In our tests it moved some heavy elements' by next to nothing, and Bi's in Bi₂Se₃ by over half.", "The line was fitted to shifts from −1.47 to +2.45 mm/s, so one outside that range may be further off."], "caution": "Some of these results are doubtful; see the notes after them.", "values": {"sites": {"Au1": {"isomer_shift_mm_per_s": null, "quadrupole_splitting_mm_per_s": -0.97, "Vzz_1e21_V_per_m2": -8.88, "asymmetry": 0.41, "Vzz_axis": "towards a neighbouring Pd"}, "Au2": {"isomer_shift_mm_per_s": null, "quadrupole_splitting_mm_per_s": 0.49, "Vzz_1e21_V_per_m2": 4.26, "asymmetry": 0.7, "Vzz_axis": "at 82° to its shortest bond (to Zn)"}, "Au3": {"isomer_shift_mm_per_s": null, "quadrupole_splitting_mm_per_s": -1.02, "Vzz_1e21_V_per_m2": -9.3, "asymmetry": 0.48, "Vzz_axis": "along its bonds to Au and Pd"}}}, "structure": {"cell": {"a": 7.434, "b": 4.47, "c": 9.71, "beta": 111.36}, "sites": [["Pd", "2e", 0.1201, 0.25, 0.0762], ["Au", "2e", 0.3338, 0.25, 0.8758], ["Au", "2e", 0.7046, 0.25, 0.4804], ["Au", "2e", 0.9161, 0.25, 0.2755], ["Zn", "2e", 0.1103, 0.25, 0.5723], ["Zn", "2e", 0.304, 0.25, 0.364], ["Zn", "2e", 0.5002, 0.25, 0.1767], ["Zn", "2e", 0.5048, 0.25, 0.6678], ["Zn", "2e", 0.7274, 0.25, 0.9756], ["Zn", "2e", 0.9192, 0.25, 0.7864]], "relaxed_in": "r²SCAN", "starting_structure": "a calculated one from the Alexandria database"}, "ground_state": {"method": "r²SCAN", "program": "dft", "energy_above_hull_meV_per_atom": 29, "magnetic_order": "none"}, "notes_on_the_results": {"notes": ["The parameters are for atoms at rest. Velocities are for the γ ray of 77.3 keV. The splitting has the sign of eQVzz, for the ground level's tabulated quadrupole moment Q of +547 mb (Stone, IAEA, INDC(NDS)-0833, 2021). A site's number counts its element's sites in the structure's order.", "At Au1 the isomer shift comes out as +2.39 mm/s.", "At Au2 the isomer shift comes out as +3.01 mm/s.", "At Au2, a coarser mesh of k-points changes the quadrupole splitting by 0.03 mm/s.", "At Au3 the isomer shift comes out as +2.01 mm/s.", "By Löwdin's projections in the DFT code, Au1's d orbitals hold 9.77 electrons, and dxy + dx²−y² − (dxz + dyz)/2 − dz² is +0.01, with z along the axis of Vzz; Au2's d orbitals hold 9.77 electrons, and dxy + dx²−y² − (dxz + dyz)/2 − dz² is 0.00, with z along the axis of Vzz; Au3's d orbitals hold 9.78 electrons, and dxy + dx²−y² − (dxz + dyz)/2 − dz² is 0.00, with z along the axis of Vzz. These counts move charge from anions to cations, so they compare only between sites with like neighbours, and to about 0.03 electron. A positive imbalance makes Vzz more positive, but uneven p orbitals, which aren't counted, often outweigh it.", "The isomer shift is against a source in Pt, from the density at the nucleus by a straight line that is fitted to the measured shifts of 12 sites. It misses those by nearly a fifth of their range, so the shift isn't given as a value."]}, "run_times": {"this_property": ["r²SCAN single point with electric field gradients (20 atoms, 630 k-points): 3.2 min on 16 vCPUs (Intel Xeon).", "r²SCAN single point with electric field gradients on a coarser k-mesh as a check (20 atoms, 320 k-points): 2.8 min on 4 vCPUs (Intel Xeon).", "r²SCAN single point (20 atoms, 320 k-points): 68 s on 16 vCPUs (Intel Xeon).", "Together these used 81 vCPU-minutes."]}}